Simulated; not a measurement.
{"formula": "ScCuGe", "space_group": "P-62m", "property": "vacancy", "of": {"defect": "Ge vacancy", "site": ["Ge", "1a", 0, 0, 0], "charge": 0}, "method": {"name": "r²SCAN supercell, relaxed in a fixed cell", "program": "dft", "known_error": "In 25 pure metals the vacancy's energy was 0.3 eV from the measured one on average and up to 1.1 eV off; no alloy or metallic compound was checked, and of magnetic compounds only two oxides, whose O vacancies were 0.3 and 0.9 eV too high."}, "notes": ["It is in a supercell of 54 atoms that repeats every 10.2 Å.", "In the compound the chemical potential of Ge is at most its element's, and wherever it is lower, the vacancy costs less by as much.", "An element's sites are numbered in the order in which the structure lists them."], "values": {"formation_energy_with_its_atom_put_in_its_element_eV": 2.62, "the_same_with_no_atom_moved_eV": 2.89, "element_as": "Ge (space group Fd-3m)", "change_of_net_moment_muB": 0.0}, "structure": {"cell": {"a": 6.498, "c": 3.962}, "sites": [["Sc", "3f", 0.4279, 0, 0], ["Cu", "3g", 0.7573, 0, 0.5], ["Ge", "1a", 0, 0, 0], ["Ge", "2d", "1/3", "2/3", 0.5]], "relaxed_in": "r²SCAN", "starting_structure": "a calculated one from the Materials Project"}, "ground_state": {"method": "r²SCAN", "program": "dft", "energy_above_hull_meV_per_atom": 0, "magnetic_order": "none"}, "notes_on_the_results": {"notes": ["Of the sites that DFT relaxed, the cheapest is Ge1.", "Relaxing moves the nearest atoms: 6 Cu by 0.02 Å inwards; 3 Sc by 0.29 Å inwards.", "A learned potential (PET-OMat) gave DFT its first guesses, and found no other low minimum by pushing the atoms around this vacancy. Also relaxed: Ge2, 0.86 eV higher (its largest move is Cu's 0.10 Å). That comparison is only on the relaxation's coarser k-points."]}, "run_times": {"this_property": ["The learned potential PET-OMat, relaxations of a supercell with a vacancy (53 atoms, 2 defect positions): 31 s on 16 vCPUs (AMD EPYC).", "r²SCAN relaxation in a fixed cell, 3 runs (3×3×3 k-mesh): from 23 s (53 atoms, 4 steps) to 58 s (53 atoms, 5 steps) on 16 vCPUs, summing to 2.0 min.", "r²SCAN single point, 8 runs: from 12 s (53 atoms, 3×3×3 k-mesh) to 1.8 min (53 atoms, 3×3×3 k-mesh, spin-polarised) on 16 vCPUs, summing to 6.8 min.", "r²SCAN single point (9 atoms, 162 k-points): 9 s on 4 vCPUs (Intel Xeon).", "Together these used 2.5 vCPU-hours.", "Its runs, timed or not, include those on the perfect crystal, but not any shared ones behind its element's energy."]}}